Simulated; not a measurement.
{"step": "O2* → 2 O*", "face": "CoAl(110)", "about": "Part of a network of reactions for the thermal atomic layer deposition of CoAl on itself. The slab was cut from the crystal at rev-vdW-DF2's lattice (a = 2.839 Å), and is 6.2 Å thick, with its lowest 50% of atoms held and Al and Co outermost. It's the face that NiAl and RhAl have lowest in rev-vdW-DF2, and its surface energy is 5% above that of CoAl's own lowest, (210), at the middle of the film's range of chemical potentials. In rev-vdW-DF2's tests of this slab with Cl, CO and an adatom, a finer k-mesh than the energies' moved an energy of adsorption by up to 0.02 eV (0.8%), a wider cell (where the site was the same) by 0.006 eV (0.3%), and more held layers by 0.04 eV (1.9%), where the percentages are of those energies' mean size. The clean slab has no moment in rev-vdW-DF2, but r²SCAN+rVV10 has a magnetic state that is 41 meV an atom lower, which isn't used.", "method": "Plane-wave PAW DFT in our DFT code. rev-vdW-DF2 made the structures and vibrations, from starts that learned potentials proposed, and r²SCAN+rVV10, optB88-vdW and RPBE are single points on those structures. optB88-vdW is close kin to rev-vdW-DF2, so their agreement shows little, and RPBE has no dispersion, so it binds large fragments too weakly. A star marks what is adsorbed. Each fragment is alone in its cell on a clean face, where a film that grows is crowded and rough. Energies are electronic, with no zero-point energy unless they say so. The slab is Al32Co32, with its lowest 32 atoms held, in a cell of 0.91 nm² by 20 Å, with a dipole correction. Its k-mesh is 2×2 shifted for structures and 3×3 shifted for energies, which are extrapolated from a Gaussian smearing of 0.2 eV. Each energy had a search for lower electronic states. rev-vdW-DF2's also tested for a magnet, and the other methods have spin only where it found one. Wavenumbers are with the slab held still, so by the reduced mass the stretch of a bond to one of its atoms is too low, by up to about half where that atom is much the lighter. Reactants and products are each at their lowest found, and apart, from runs that aren't among those timed here. For a metal complex that any cycle doses, a whole silane, H2, O2, O3 and N2O, that is only among the forms in which it lands from the gas. Free molecules and solids were relaxed in rev-vdW-DF2 too, in cells and meshes of their own, and each method has one cutoff for them and the slab. Atoms count as bonded within 1.22 times the sum of their covalent radii plus 0.1 Å, and hollows of different stacking aren't told apart.", "search": "The learned potential PET-MAD began 18 scans and 40 guesses with the bonds half made, and refined the lowest, which it also tried at 24 other places. Another learned potential climbed from 32 copies of the lowest tops. DFT tried 1 of the lowest paths, and a lower one may exist. Moves between sites and conformers are taken to be faster than the step. One calculator jumped between all these structures, which is the likely cause of any warning on its trajectory's energy.", "known_errors": ["Against 15 barriers of small molecules on Ru, Rh, Ir and NiAl, derived from measurements (three are those of functionals that match molecular beams, one of them RPBE), the mean absolute error was 0.41 eV (46% of the mean size) in rev-vdW-DF2, 0.50 (55%) in r²SCAN+rVV10, 0.35 (39%) in optB88-vdW and 0.16 (18%) in RPBE. On average rev-vdW-DF2 put the 7 from the gas 0.56 eV (77%) too low, the 5 splittings on the surface 0.29 eV (31%) too low and the 3 recombinations 0.28 eV (22%) too high. In rev-vdW-DF2, 29 differences between them of over 0.2 eV (0.87 on average) were 58% off, and 86% had the right sign. So rev-vdW-DF2 missed our pass mark (0.2 eV and 25%, with differences under 50% off and 85% right in sign). RPBE met it. Trends between faces are barely tested. No measured case had a halogen, a precursor or a large ligand, or was on Mo or a silicide.", "A random 162 steps were searched again on PET-MAD alone, about three times as hard and from another seed. In rev-vdW-DF2 its top was over 0.1 eV lower (about 14% of a typical barrier) in 24, and that much higher in 11. Only 10 of the lower ones were converged saddles that lead to the products, and those were at most 0.5 eV lower.", "As a test of the program alone, VASP made r²SCAN+rVV10 single points on the same structures for 1099 steps of smaller fragments without spin. Its barriers differed from our DFT code's by a mean 0.004 eV (0.6% of their mean size), and by at most 0.03."], "outcome": "The top is a saddle that was converged on DFT's forces, with a negative curvature along its mode. DFT relaxations from its two sides gave the structures before and after it. Those could stop at 0.05 eV/Å, so either may be a shelf and no true minimum.", "top_above_the_reactants_eV": {"rev-vdW-DF2": 0.03, "r²SCAN+rVV10": 0.09, "optB88-vdW": 0.02, "RPBE": 0.04, "range": "0.07 eV, of values near zero (0.07 eV without RPBE)"}, "top_above_the_free_molecule_eV": {"rev-vdW-DF2": -2.2, "r²SCAN+rVV10": -2.07, "optB88-vdW": -2.31, "RPBE": -1.37, "range": "0.94 eV, 47% of their mean size (0.24 eV without RPBE)", "signs": "agree"}, "reaction_energy_eV": {"rev-vdW-DF2": -4.15, "r²SCAN+rVV10": -4.48, "optB88-vdW": -4.29, "RPBE": -3.93, "range": "0.55 eV, 13% of their mean size (0.33 eV without RPBE)", "signs": "agree"}, "rates": {"about": "By transition-state theory, at kT/h over the highest in free energy of the top and the two sides, with no tunnelling, diffusion or count of equivalent paths. Where two fragments meet, a constant is per site, and is to be multiplied by both coverages. The adsorbate's atoms vibrate harmonically on a rigid slab, with imaginary modes and those under 50 cm⁻¹ raised to that, which understates the entropy of what is loosely bound.", "°C": [200, 300, 400], "forward": {"rev-vdW-DF2_zero_point_change_to_the_top_eV": -0.03, "rev-vdW-DF2_prefactor_over_the_top_at_300_°C_per_s": "1.1e+13", "log10_rate_constant_per_s": {"rev-vdW-DF2": [12.9, 13.0, 13.0], "r²SCAN+rVV10": [12.3, 12.5, 12.6], "optB88-vdW": [13.0, 13.1, 13.1], "RPBE": [12.8, 12.9, 12.9], "range": [0.7, 0.6, 0.5], "range_without_RPBE": [0.7, 0.6, 0.5]}}, "backward": {"rev-vdW-DF2_zero_point_change_to_the_top_eV": -0.05, "rev-vdW-DF2_prefactor_over_the_top_at_300_°C_per_s": "4.1e+13", "log10_rate_constant_per_s": {"rev-vdW-DF2": [-30.5, -22.7, -17.3], "r²SCAN+rVV10": [-34.5, -26.0, -20.1], "optB88-vdW": [-31.9, -23.8, -18.2], "RPBE": [-28.2, -20.9, -15.7], "range": [6.3, 5.1, 4.4], "range_without_RPBE": [4.0, 3.3, 2.8]}}, "from_the_gas": {"about": "Of an ideal gas that is trapped at every collision, and then either leaves or takes this step, on 15 sites a nm².", "collisions_per_site_and_s_at_10_Pa": [14000.0, 13000.0, 12000.0], "log10_chance_per_collision": {"rev-vdW-DF2": [0.0, 0.0, 0.0], "r²SCAN+rVV10": [0.0, 0.0, 0.0], "optB88-vdW": [0.0, 0.0, 0.0], "RPBE": [0.0, 0.0, 0.0], "range": [0.0, 0.0, 0.0], "range_without_RPBE": [0.0, 0.0, 0.0]}}}, "in_rev-vdW-DF2": {"apart": {"O2*": "O to 1 Al; O to 1 Al and 2 Co", "O*": "O to 2 Al and 1 Co"}, "along_the_path": {"before": {"eV_against_the_top_on_the_structures_mesh": -0.03, "parting_O1–O2_Å": 1.54, "bonded": "O to 1 Al; O to 1 Al and 2 Co"}, "top": {"eV_against_the_top_on_the_structures_mesh": 0.0, "parting_O1–O2_Å": 1.73, "bonded": "O to 1 Al; O to 1 Al and 2 Co"}, "after": {"eV_against_the_top_on_the_structures_mesh": -3.69, "parting_O1–O2_Å": 2.95, "bonded": "O to 1 Al and 2 Co (×2)"}}, "at_the_top": {"bonds_to_the_slab_Å": {"O1–Al(s)": [1.76], "O2–Co(s)": [1.86, 1.87], "O2–Al(s)": [2.16]}, "bader_charge_e": -1.57, "bader_charges_e": {"O1": -0.83, "O2": -0.74}, "work_function_eV": {"clean": 5.0, "with_it": 5.58}, "d_band_centre_of_the_bonded_atoms_when_clean_eV": -0.72, "largest_move_of_a_slab_atom_Å": 0.25, "wavenumbers_cm-1": "263i 72 184 372 408 585", "structure_Å": "O1 0.00 0.00 1.85; O2 -1.28 0.94 1.15; Al(s) 0.28 -0.15 0.11; Co(s) -0.85 2.23 -0.13; Co(s) -2.35 0.12 -0.14"}}, "doubts": ["Some of these results are doubtful; see the notes after them."], "notes_on_the_results": {"doubts": ["On PET-MAD the molecule broke as it landed in 39 of 40 tries, so it probably also has a faster way to split than this one."]}, "run_times": ["a search for a fragment's poses with the learned potential PET-MAD (66 atoms): 477 s on 16 vCPUs (AMD EPYC).", "a search for a step's saddles with the learned potential PET-MAD (66 atoms): 732 s on 16 vCPUs (AMD EPYC).", "rev-vdW-DF2 search for a saddle and its ends in our DFT code, with the learned potential PET-MAD choosing the steps (66 atoms): 374 s on 16 vCPUs (AMD EPYC).", "rev-vdW-DF2 relaxation of a slab in our DFT code (64 atoms): 17 s on 16 vCPUs (AMD EPYC).", "rev-vdW-DF2 single point on a slab in our DFT code, with a search for lower electronic states, 3 runs (64 to 66 atoms): 13 to 257 s each on 16 vCPUs (AMD EPYC).", "r²SCAN+rVV10 single point on a slab in our DFT code, with a search for lower electronic states, 2 runs (64 to 66 atoms): 79 to 102 s each on 16 vCPUs (AMD EPYC).", "optB88-vdW single point on a slab in our DFT code, with a search for lower electronic states, 2 runs (64 to 66 atoms): 28 to 30 s each on 16 vCPUs (AMD EPYC).", "RPBE single point on a slab in our DFT code, with a search for lower electronic states, 2 runs (64 to 66 atoms): 25 to 27 s each on 16 vCPUs (AMD EPYC).", "searches for saddles and their ends with a learned potential, and not DFT (66 atoms): 34 s on one shared H100.", "rev-vdW-DF2 force constants of an adsorbate by finite differences in our DFT code (66 atoms): 167 s on 16 vCPUs (AMD EPYC)."]}